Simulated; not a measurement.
{"formula": "CaPd2As2", "space_group": "P4/mmm", "property": "optical response and colour of a metal", "method": {"name": "r²SCAN", "program": "dft", "known_error": "In our tests on 21 metals, its reflectance near 633 nm missed the measured one by 4 percentage points in the median, but by 19 to 28 in copper, TiN and AuAl₂, and in an earlier test by 38 in VN."}, "notes": ["The spectrum is that of independent particles, without local fields or spin–orbit coupling. The free electrons' damping isn't calculated, but taken as 0.1 eV. The transitions between bands are smeared by 0.1 eV, and their lifetimes, which would smooth peaks and dips, are left out.", "A reflectance is a flat surface's at normal incidence, and the colour is that of its mirror reflection in daylight. They and ε are means over polarisations. The film is free-standing and has that mean ε, and the sunlight is AM1.5G. The sphere is far smaller than the wavelength, and a value for a range is a mean over photon energy. The dip is the lowest clear local minimum from 390 to 750 nm, and its place is only rough.", "The lowest plasmon is taken as the first energy at which ε₁ rises through zero with an ε₂ under 2, or under 5 if that zero is sharp. The strongest peak of energy loss can lie far higher. Over 8 eV ε₁ often grazes zero, so the plasmon can be many eV wide, and another zero could have counted. Its energy hasn't been tested against measurement."], "values": {"unscreened_plasma_energy_of_free_electrons_eV": 4.77, "least_unscreened_plasma_energy_over_polarisations_eV": 4.64, "polarisation_of_plasmon_and_onset": "none, as they are those of the mean ε", "lowest_plasmon_eV": 14.0, "interband_onset_eV": null, "reflectance_percent": {"450 nm": 32, "550 nm": 45, "633 nm": 46, "650 nm": 46}, "permittivity_at_633_nm": {"ε1": -1.0, "ε2": 12}, "dip_in_reflectance": {"wavelength_nm": 460, "reflectance_percent": 31}, "interband_ε2": {"0.5 eV": 73, "0.75 eV": 26, "1 eV": 16, "1.25 eV": 14, "1.5 eV": 12, "2 eV": 12, "3 eV": 8.6, "5 eV": 6.6}, "plasmonic_quality_−ε1/ε2_at_633_nm": 0.09, "colour_CIELAB": {"L*": 72, "a*": -2, "b*": 13, "C*": 13}, "sunlight_absorbed_by_an_opaque_piece_percent": 45, "daylight_through_a_10_nm_film_percent": 39, "width_of_hyperbolic_range_eV": 0.0, "absorption_of_a_small_sphere_in_water_um2_per_um3": {"400 to 700 nm": 23, "700 to 1350 nm": 9.7}, "mean_interband_ε2_from_800_to_2500_nm": 23}, "structure": {"cell": {"a": 4.206, "c": 5.424}, "sites": [["Ca", "1a", 0, 0, 0], ["Pd", "2e", 0, 0.5, 0.5], ["As", "2h", 0.5, 0.5, 0.2332]], "relaxed_in": "r²SCAN", "starting_structure": "a calculated one from the Alexandria database"}, "ground_state": {"method": "r²SCAN", "program": "dft", "energy_above_hull_meV_per_atom": 47, "magnetic_order": "none"}, "notes_on_the_results": {"notes": ["The free electrons' plasma energy is 4.77 eV (4.6 across c and 5.0 along c). The mean ε₁ first rises through zero at 2.57 eV, but with an ε₂ of 7.0 that is too damped to count as a plasmon. The lowest zero that is sharp, or has little loss, is the plasmon at 14.00 eV.", "Up to 8 eV, the mean ε₂ of the transitions between bands has local peaks of 88 at 0.4 eV, 8.8 at 3.0 eV and 9.0 at 4.5 eV. It is already over 1 at 0.3 eV, the lowest energy that is looked at, so no onset is given. A clear window, in which it stays under 1 just above the plasmon, is looked for only where the plasmon lies under 5 eV.", "At 633 nm, by axis, ε is −0.92 + 8.4i across c and −1.3 + 20i along c. Depending on the polarisation, it reflects 42% across c and 55% along c, a contrast of 13 points.", "Between 0.5 and 5 eV, a small sphere of it in water absorbs with its most prominent peak at 3.96 eV, where its cross-section for each volume is 42 μm² per μm³ and ε is 1.1 + 6.9i. By 5 eV that cross-section has risen further, to 58. The sphere's plasmon needs ε₁ near −3.5 and a small ε₂.", "From 4.60 eV to 7.82 eV, ε₁ is negative for one polarisation and positive for another, and that is the widest of several such stretches. But to count as hyperbolic it has to be larger in size than ε₂ in both, and no such range is 0.05 eV wide. Within that stretch it comes nearest at 6.91 eV, where ε is 2.1 + 5.0i across c and −2.0 + 4.9i along c.", "The remaining notes are on the crystal's structure and ground state.", "Another structure of this formula, one from the Materials Project in space group I4/mmm, lies 31 meV per atom below the crystal."]}, "run_times": {"this_property": ["r²SCAN single point with independent-particle optics (5 atoms, 600 k-points, 150-point k-mesh for the optics, 84 bands, k·p interpolation between the k-points): 53 s on 4 vCPUs (Intel Xeon)."]}}